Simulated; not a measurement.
{"formula": "CrFe7Al4", "space_group": "P-3m1", "property": "Bader charges", "method": {"name": "r²SCAN, with Bader's analysis of the density", "program": "our DFT code", "known_error": "In our tests on over 100 crystals, our DFT code's and VASP's mean charges of an element differed by 0.01 e in the median, and by about 0.3 e at most, in perchlorates, where our DFT code's match a calculation with all the electrons."}, "notes": ["Sites are numbered by element in the order of the structure's list, and are given only where an element's atoms differ by 0.05 e or more.", "A range is over the atoms of one site, which the magnetic order or its distortion makes unlike.", "A Bader charge is not an oxidation state: in a salt it's usually smaller, and in an alloy it also counts how the atoms share the space.", "Our own script averages the atoms' charges, and gives any maximum of the density on a bond between two like atoms of a non-metal or metalloid to those atoms.", "Electrons between the atoms, as in an electride, count as an atom's unless the density has a maximum there.", "The remaining notes are on the crystal's structure and ground state.", "r²SCAN puts the magnetic metals Cr, Fe and Co too low in energy beside many of their compounds, so one that has been made can seem unstable, most of all where that element is among its competing phases.", "r²SCAN can give a metal moments that are too large, or that the real one lacks, and can choose the wrong order."], "caution": "The crystal's structure or ground state is in some doubt; see the notes after the results.", "values": {"mean_charges_e": {"Cr": 0.35, "Fe": -0.8, "Al": 1.31}, "charges_of_unlike_sites_e": {"Fe1": -1.34, "Fe2": -0.52, "Fe3": {"from": -1.01, "to": -0.94}, "Fe4": -0.63, "Al1": 1.27, "Al2": 1.35}, "mean_basin_volumes_Å3": {"Cr": 11.6, "Fe": 14.8, "Al": 8.0}}, "structure": {"cell": {"a": 4.103, "c": 10.109}, "sites": [["Cr", "1a", 0, 0, 0], ["Fe", "1b", 0, 0, 0.5], ["Fe", "2c", 0, 0, 0.2573], ["Fe", "2d", "1/3", "2/3", 0.0832], ["Fe", "2d", "1/3", "2/3", 0.3213], ["Al", "2d", "1/3", "2/3", 0.5794], ["Al", "2d", "1/3", "2/3", 0.8399]], "relaxed_in": "r²SCAN", "starting_structure": "a calculated one from the Alexandria database"}, "ground_state": {"method": "r²SCAN", "program": "our DFT code", "energy_above_hull_meV_per_atom": 87, "magnetic_order": "antiferromagnetic", "kind_of_order_is_decided_in_this_method": false}, "notes_on_the_results": {"notes": ["The remaining notes are on the crystal's structure and ground state.", "The magnetic order is undecided, since the lowest states are too close to rank with confidence.", "In its magnetic order, a distortion shifts atoms by up to 0.06 Å, which is averaged out in the structure that is given."]}, "run_times": {"this_property": ["Our DFT code, r²SCAN single point with Bader charges (24 atoms, 288 k-points, spin-polarised): 83 s on 16 vCPUs (AMD EPYC)."]}}